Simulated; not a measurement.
{"series": "added Cl, on bare Pt(110)", "what_changes": "the coverage", "about": "These values are gathered from the members' own records, and the series may have further members that aren't given here. A pair of members is compared in the methods that have both. The methods disagree on it if two put it in opposite orders, each by more than any stated margin, and it's otherwise too close to tell if one is within that margin. Signs are counted likewise. A percentage is null where the mean size is within the margin. Agreement between methods doesn't show that they're right.", "quantities": [{"quantity": "the mean energy of 1/2 Cl₂(g) → Cl(surface), in eV", "methods_and_checks": ["r²SCAN+rVV10, on the lowest structures that a search on learned potentials and DFT's relaxations found. A mean or a change counts from the starting surface. RPBE and rev-vdW-DF2 are single points on the r²SCAN+rVV10 structures and lattice, and of those only rev-vdW-DF2 has dispersion. The cell keeps the untreated lattice, so a modified layer can be strained. Energies have no zero-point, thermal or spin–orbit terms, and none is a barrier. Against measurements, r²SCAN+rVV10 overbound atoms on metals by a mean 12% of their bonds (28% for halogens), where RPBE erred by 5%, and its shifts of levels were off by 38%. Both missed our marks."], "members": [{"member": "1.1 per nm², or 1/8 for each (1×1) cell of the unreconstructed face", "note": "The added atoms lie on the surface, and break none of its back bonds. Its own record lists a doubt.", "r²SCAN+rVV10": -2.16, "RPBE": -1.59, "rev-vdW-DF2": -1.99}, {"member": "2.3 per nm², or 1/4 for each (1×1) cell of the unreconstructed face", "note": "The added atoms lie on the surface, and break none of its back bonds. Its own record lists a doubt.", "r²SCAN+rVV10": -2.19, "RPBE": -1.59, "rev-vdW-DF2": -2.01}, {"member": "4.6 per nm², or 1/2 for each (1×1) cell of the unreconstructed face", "note": "The added atoms lie on the surface, and break none of its back bonds. Its own record lists a doubt.", "r²SCAN+rVV10": -2.18, "RPBE": -1.56, "rev-vdW-DF2": -1.99}, {"member": "6.9 per nm², or 3/4 for each (1×1) cell of the unreconstructed face", "note": "The added atoms lie on the surface, and break none of its back bonds. Its own record lists a doubt.", "r²SCAN+rVV10": -1.93, "RPBE": -1.31, "rev-vdW-DF2": -1.75}, {"member": "9.2 per nm², or 1 for each (1×1) cell of the unreconstructed face", "note": "The added atoms lie on the surface, and break none of its back bonds. Its own record lists a doubt.", "r²SCAN+rVV10": -1.73, "RPBE": -1.06, "rev-vdW-DF2": -1.57}, {"member": "13.8 per nm², or 3/2 for each (1×1) cell of the unreconstructed face", "note": "Back bonds broken in the cell: 11. Added atoms that lie beneath a neighbour: 3. Atoms other than H, N, O, S and halogens that lie over 1.2 Å from the starting places that they best match: 2 Pt (up to 5.3 Å; 1 lifted by over 1.5 Å, and at most 3.7). New bonds among the surface's own atoms: 1 Pt–Pt. Its own record lists a doubt.", "r²SCAN+rVV10": -1.42, "RPBE": -0.82, "rev-vdW-DF2": -1.25}, {"member": "18.4 per nm², or 2 for each (1×1) cell of the unreconstructed face", "note": "Back bonds broken in the cell: 32. Added atoms that lie beneath a neighbour: 2. Atoms other than H, N, O, S and halogens that lie over 1.2 Å from the starting places that they best match: 6 Pt (up to 4.8 Å; 4 lifted by over 1.5 Å, and at most 4.5). Its own record lists a doubt.", "r²SCAN+rVV10": -1.27, "RPBE": -0.75, "rev-vdW-DF2": -1.09}], "agreement": {"margin": 0.03, "all methods": {"on_each_member's_sign": {"agree": 7, "disagree": 0}, "on_each_pair's_order": {"agree": 18, "disagree": 0, "too_close_to_tell": 3}}, "RPBE against r²SCAN+rVV10": {"on_each_member's_sign": {"agree": 7, "disagree": 0}, "on_each_pair's_order": {"agree": 18, "disagree": 0, "too_close_to_tell": 3}, "mean_difference": 0.6, "mean_absolute_difference_as_percent_of_the_mean_size": 32.6, "mean_absolute_difference_in_changes_between_members_as_percent_of_their_mean_size": 12.1}, "rev-vdW-DF2 against r²SCAN+rVV10": {"on_each_member's_sign": {"agree": 7, "disagree": 0}, "on_each_pair's_order": {"agree": 18, "disagree": 0, "too_close_to_tell": 3}, "mean_difference": 0.176, "mean_absolute_difference_as_percent_of_the_mean_size": 9.5, "mean_absolute_difference_in_changes_between_members_as_percent_of_their_mean_size": 2.5}}}, {"quantity": "the change of the work function, in eV", "methods_and_checks": [{"for": ["1.1 per nm², or 1/8 for each (1×1) cell of the unreconstructed face", "2.3 per nm², or 1/4 for each (1×1) cell of the unreconstructed face", "4.6 per nm², or 1/2 for each (1×1) cell of the unreconstructed face", "6.9 per nm², or 3/4 for each (1×1) cell of the unreconstructed face", "9.2 per nm², or 1 for each (1×1) cell of the unreconstructed face"], "about": "r²SCAN+rVV10, on the lowest structures that a search on learned potentials and DFT's relaxations found. A mean or a change counts from the starting surface. RPBE and rev-vdW-DF2 are single points on the r²SCAN+rVV10 structures and lattice, and of those only rev-vdW-DF2 has dispersion. The cell keeps the untreated lattice, so a modified layer can be strained. Energies have no zero-point, thermal or spin–orbit terms, and none is a barrier. Against measurements, r²SCAN+rVV10 overbound atoms on metals by a mean 12% of their bonds (28% for halogens), where RPBE erred by 5%, and its shifts of levels were off by 38%. Both missed our marks."}, {"for": ["13.8 per nm², or 3/2 for each (1×1) cell of the unreconstructed face", "18.4 per nm², or 2 for each (1×1) cell of the unreconstructed face"], "about": "r²SCAN+rVV10, on the lowest structures that a search on learned potentials and DFT's relaxations found. A mean or a change counts from the starting surface. RPBE and rev-vdW-DF2 are single points on the r²SCAN+rVV10 structures and lattice, and of those only rev-vdW-DF2 has dispersion. The cell keeps the untreated lattice, so a modified layer can be strained. Energies have no zero-point, thermal or spin–orbit terms, and none is a barrier. Against measurements, r²SCAN+rVV10 overbound atoms on metals by a mean 12% of their bonds (28% for halogens), where RPBE erred by 5%, and its shifts of levels were off by 38%. Both missed our marks. A rebuilt layer's shift of levels depends on the structure that its search ended in, which all the methods share. In 76 such layers a second search moved it by a mean 22% (0.24 eV) in r²SCAN+rVV10, and by up to 2 eV, with a change of sign. It moved 78 plain overlayers' shifts by a mean 4%, and seven of those by 0.05 to 0.5 eV."}], "members": [{"member": "1.1 per nm², or 1/8 for each (1×1) cell of the unreconstructed face", "note": "Its own record lists a doubt.", "r²SCAN+rVV10": 0.17, "RPBE": 0.14, "rev-vdW-DF2": 0.08}, {"member": "2.3 per nm², or 1/4 for each (1×1) cell of the unreconstructed face", "note": "Its own record lists a doubt.", "r²SCAN+rVV10": 0.27, "RPBE": 0.21, "rev-vdW-DF2": 0.12}, {"member": "4.6 per nm², or 1/2 for each (1×1) cell of the unreconstructed face", "note": "Its own record lists a doubt.", "r²SCAN+rVV10": 0.49, "RPBE": 0.42, "rev-vdW-DF2": 0.25}, {"member": "6.9 per nm², or 3/4 for each (1×1) cell of the unreconstructed face", "note": "Its own record lists a doubt.", "r²SCAN+rVV10": 1.0, "RPBE": 0.9, "rev-vdW-DF2": 0.72}, {"member": "9.2 per nm², or 1 for each (1×1) cell of the unreconstructed face", "note": "Its own record lists a doubt.", "r²SCAN+rVV10": 1.36, "RPBE": 1.21, "rev-vdW-DF2": 1.02}, {"member": "13.8 per nm², or 3/2 for each (1×1) cell of the unreconstructed face", "note": "Its own record lists a doubt.", "r²SCAN+rVV10": 2.07, "RPBE": 1.95, "rev-vdW-DF2": 1.72}, {"member": "18.4 per nm², or 2 for each (1×1) cell of the unreconstructed face", "note": "Its own record lists a doubt.", "r²SCAN+rVV10": -0.15, "RPBE": -0.18, "rev-vdW-DF2": -0.29}], "agreement": {"margin": 0.03, "all methods": {"on_each_member's_sign": {"agree": 7, "disagree": 0}, "on_each_pair's_order": {"agree": 21, "disagree": 0}}, "RPBE against r²SCAN+rVV10": {"on_each_member's_sign": {"agree": 7, "disagree": 0}, "on_each_pair's_order": {"agree": 21, "disagree": 0}, "mean_difference": -0.08, "mean_absolute_difference_as_percent_of_the_mean_size": 10.2, "mean_absolute_difference_in_changes_between_members_as_percent_of_their_mean_size": 5.9}, "rev-vdW-DF2 against r²SCAN+rVV10": {"on_each_member's_sign": {"agree": 7, "disagree": 0}, "on_each_pair's_order": {"agree": 21, "disagree": 0}, "mean_difference": -0.227, "mean_absolute_difference_as_percent_of_the_mean_size": 28.9, "mean_absolute_difference_in_changes_between_members_as_percent_of_their_mean_size": 13.4}}}, {"quantity": "the energy to take off Pt(g), in eV", "methods_and_checks": ["r²SCAN+rVV10. Each value is one local removal from the lowest structure that a search found, with ligands from within 5 Å. What stays behind was only relaxed, so a value is an upper bound, and can jump by several eV between members with the atom that was within reach and how well its hole heals. All the methods share those structures, so their agreement doesn't make such a jump a trend in etching. None has been checked against a measurement. RPBE and rev-vdW-DF2 are single points on the r²SCAN+rVV10 structures and lattice, and of those only rev-vdW-DF2 has dispersion. The cell keeps the untreated lattice, so a modified layer can be strained. Energies have no zero-point, thermal or spin–orbit terms, and none is a barrier."], "members": [{"member": "1.1 per nm², or 1/8 for each (1×1) cell of the unreconstructed face", "note": "Bonds cut: 7 Pt–Pt and 1 Pt–Cl. Its own record lists a doubt.", "r²SCAN+rVV10": 6.06, "RPBE": 4.63, "rev-vdW-DF2": 5.81}, {"member": "2.3 per nm², or 1/4 for each (1×1) cell of the unreconstructed face", "note": "Bonds cut: 7 Pt–Pt and 1 Pt–Cl. Its own record lists a doubt.", "r²SCAN+rVV10": 6.16, "RPBE": 4.68, "rev-vdW-DF2": 5.91}, {"member": "4.6 per nm², or 1/2 for each (1×1) cell of the unreconstructed face", "note": "Bonds cut: 7 Pt–Pt and 1 Pt–Cl. Its own record lists a doubt.", "r²SCAN+rVV10": 6.38, "RPBE": 4.77, "rev-vdW-DF2": 6.12}, {"member": "18.4 per nm², or 2 for each (1×1) cell of the unreconstructed face", "note": "Bonds cut: 4 Pt–Cl and 2 Pt–Pt. Its own record lists a doubt.", "r²SCAN+rVV10": 6.35, "RPBE": 4.77, "rev-vdW-DF2": 5.94}], "agreement": {"margin": 0.03, "all methods": {"on_each_member's_sign": {"agree": 4, "disagree": 0}, "on_each_pair's_order": {"agree": 4, "disagree": 0, "too_close_to_tell": 2}}, "RPBE against r²SCAN+rVV10": {"on_each_member's_sign": {"agree": 4, "disagree": 0}, "on_each_pair's_order": {"agree": 5, "disagree": 0, "too_close_to_tell": 1}, "mean_difference": -1.53, "mean_absolute_difference_as_percent_of_the_mean_size": 24.4, "mean_absolute_difference_in_changes_between_members_as_percent_of_their_mean_size": 55.7}, "rev-vdW-DF2 against r²SCAN+rVV10": {"on_each_member's_sign": {"agree": 4, "disagree": 0}, "on_each_pair's_order": {"agree": 4, "disagree": 0, "too_close_to_tell": 2}, "mean_difference": -0.292, "mean_absolute_difference_as_percent_of_the_mean_size": 4.7, "mean_absolute_difference_in_changes_between_members_as_percent_of_their_mean_size": 42.6}}}, {"quantity": "the energy to take off PtCl₂(g), in eV", "methods_and_checks": ["r²SCAN+rVV10. Each value is one local removal from the lowest structure that a search found, with ligands from within 5 Å. What stays behind was only relaxed, so a value is an upper bound, and can jump by several eV between members with the atom that was within reach and how well its hole heals. All the methods share those structures, so their agreement doesn't make such a jump a trend in etching. None has been checked against a measurement. RPBE and rev-vdW-DF2 are single points on the r²SCAN+rVV10 structures and lattice, and of those only rev-vdW-DF2 has dispersion. The cell keeps the untreated lattice, so a modified layer can be strained. Energies have no zero-point, thermal or spin–orbit terms, and none is a barrier."], "members": [{"member": "2.3 per nm², or 1/4 for each (1×1) cell of the unreconstructed face", "note": "Bonds cut: 7 Pt–Pt and 3 Pt–Cl. It had 1 of its 2 ligands, and took 1 from other atoms. Its own record lists a doubt.", "r²SCAN+rVV10": 5.38, "RPBE": 3.4, "rev-vdW-DF2": 5.04}, {"member": "4.6 per nm², or 1/2 for each (1×1) cell of the unreconstructed face", "note": "Bonds cut: 7 Pt–Pt and 3 Pt–Cl. It had 1 of its 2 ligands, and took 1 from other atoms. Its own record lists a doubt.", "r²SCAN+rVV10": 5.31, "RPBE": 3.3, "rev-vdW-DF2": 4.98}, {"member": "6.9 per nm², or 3/4 for each (1×1) cell of the unreconstructed face", "note": "Bonds cut: 7 Pt–Pt and 2 Pt–Cl. It had 2 of its 2 ligands already. Its own record lists a doubt.", "r²SCAN+rVV10": 4.11, "RPBE": 1.9, "rev-vdW-DF2": 3.82}, {"member": "9.2 per nm², or 1 for each (1×1) cell of the unreconstructed face", "note": "Bonds cut: 7 Pt–Pt and 2 Pt–Cl. It had 2 of its 2 ligands already. Its own record lists a doubt.", "r²SCAN+rVV10": 3.58, "RPBE": 0.91, "rev-vdW-DF2": 3.28}, {"member": "13.8 per nm², or 3/2 for each (1×1) cell of the unreconstructed face", "note": "Bonds cut: 6 Pt–Pt and 2 Pt–Cl. It had 2 of its 2 ligands already. Its own record lists a doubt.", "r²SCAN+rVV10": 3.79, "RPBE": 0.96, "rev-vdW-DF2": 3.38}, {"member": "18.4 per nm², or 2 for each (1×1) cell of the unreconstructed face", "note": "Bonds cut: 4 Pt–Cl. It had 2 of its 2 ligands already. Its own record lists a doubt.", "r²SCAN+rVV10": 3.61, "RPBE": 2.09, "rev-vdW-DF2": 3.19}], "agreement": {"margin": 0.03, "all methods": {"on_each_member's_sign": {"agree": 6, "disagree": 0}, "on_each_pair's_order": {"agree": 12, "disagree": 3}}, "RPBE against r²SCAN+rVV10": {"on_each_member's_sign": {"agree": 6, "disagree": 0}, "on_each_pair's_order": {"agree": 12, "disagree": 2, "too_close_to_tell": 1}, "mean_difference": -2.2, "mean_absolute_difference_as_percent_of_the_mean_size": 51.3, "mean_absolute_difference_in_changes_between_members_as_percent_of_their_mean_size": 61.2}, "rev-vdW-DF2 against r²SCAN+rVV10": {"on_each_member's_sign": {"agree": 6, "disagree": 0}, "on_each_pair's_order": {"agree": 14, "disagree": 0, "too_close_to_tell": 1}, "mean_difference": -0.348, "mean_absolute_difference_as_percent_of_the_mean_size": 8.1, "mean_absolute_difference_in_changes_between_members_as_percent_of_their_mean_size": 6.9}}}, {"quantity": "the energy to take off PtCl₄(g), in eV", "methods_and_checks": ["r²SCAN+rVV10. Each value is one local removal from the lowest structure that a search found, with ligands from within 5 Å. What stays behind was only relaxed, so a value is an upper bound, and can jump by several eV between members with the atom that was within reach and how well its hole heals. All the methods share those structures, so their agreement doesn't make such a jump a trend in etching. None has been checked against a measurement. RPBE and rev-vdW-DF2 are single points on the r²SCAN+rVV10 structures and lattice, and of those only rev-vdW-DF2 has dispersion. The cell keeps the untreated lattice, so a modified layer can be strained. Energies have no zero-point, thermal or spin–orbit terms, and none is a barrier."], "members": [{"member": "4.6 per nm², or 1/2 for each (1×1) cell of the unreconstructed face", "note": "Bonds cut: 11 Pt–Pt and 8 Pt–Cl. It had none of its 4 ligands, and took 4 from other atoms. With the rest in its lowest known form it would be 7.84 eV in r²SCAN+rVV10, by a run with a doubt. Its own record lists a doubt.", "r²SCAN+rVV10": 8.82, "RPBE": 5.88, "rev-vdW-DF2": 8.16}, {"member": "6.9 per nm², or 3/4 for each (1×1) cell of the unreconstructed face", "note": "Bonds cut: 7 Pt–Pt and 5 Pt–Cl. It had 1 of its 4 ligands, and took 3 from other atoms. Its own record lists a doubt.", "r²SCAN+rVV10": 6.31, "RPBE": 3.57, "rev-vdW-DF2": 5.78}, {"member": "9.2 per nm², or 1 for each (1×1) cell of the unreconstructed face", "note": "Bonds cut: 7 Pt–Pt and 6 Pt–Cl. It had 1 of its 4 ligands, and took 3 from other atoms. With the rest in its lowest known form it would be 4.55 eV in r²SCAN+rVV10, by a run with a doubt. Its own record lists a doubt.", "r²SCAN+rVV10": 4.7, "RPBE": 1.46, "rev-vdW-DF2": 4.27}, {"member": "13.8 per nm², or 3/2 for each (1×1) cell of the unreconstructed face", "note": "Bonds cut: 3 Pt–Cl. It had 4 of its 4 ligands already. Its own record lists a doubt.", "r²SCAN+rVV10": 2.89, "RPBE": 0.77, "rev-vdW-DF2": 2.53}, {"member": "18.4 per nm², or 2 for each (1×1) cell of the unreconstructed face", "note": "Bonds cut: 4 Pt–Cl. It had 4 of its 4 ligands already. Its own record lists a doubt.", "r²SCAN+rVV10": 4.0, "RPBE": 1.9, "rev-vdW-DF2": 3.42}], "agreement": {"margin": 0.03, "all methods": {"on_each_member's_sign": {"agree": 5, "disagree": 0}, "on_each_pair's_order": {"agree": 9, "disagree": 1}}, "RPBE against r²SCAN+rVV10": {"on_each_member's_sign": {"agree": 5, "disagree": 0}, "on_each_pair's_order": {"agree": 9, "disagree": 1}, "mean_difference": -2.63, "mean_absolute_difference_as_percent_of_the_mean_size": 49.2, "mean_absolute_difference_in_changes_between_members_as_percent_of_their_mean_size": 21.9}, "rev-vdW-DF2 against r²SCAN+rVV10": {"on_each_member's_sign": {"agree": 5, "disagree": 0}, "on_each_pair's_order": {"agree": 10, "disagree": 0}, "mean_difference": -0.512, "mean_absolute_difference_as_percent_of_the_mean_size": 9.6, "mean_absolute_difference_in_changes_between_members_as_percent_of_their_mean_size": 5.3}}}, {"quantity": "the energy to take off PtCl(g), in eV", "methods_and_checks": ["r²SCAN+rVV10. Each value is one local removal from the lowest structure that a search found, with ligands from within 5 Å. What stays behind was only relaxed, so a value is an upper bound, and can jump by several eV between members with the atom that was within reach and how well its hole heals. All the methods share those structures, so their agreement doesn't make such a jump a trend in etching. None has been checked against a measurement. RPBE and rev-vdW-DF2 are single points on the r²SCAN+rVV10 structures and lattice, and of those only rev-vdW-DF2 has dispersion. The cell keeps the untreated lattice, so a modified layer can be strained. Energies have no zero-point, thermal or spin–orbit terms, and none is a barrier."], "members": [{"member": "6.9 per nm², or 3/4 for each (1×1) cell of the unreconstructed face", "note": "Bonds cut: 7 Pt–Pt. It had 1 of its 1 ligand already. Its own record lists a doubt.", "r²SCAN+rVV10": 5.5, "RPBE": 3.66, "rev-vdW-DF2": 5.17}, {"member": "9.2 per nm², or 1 for each (1×1) cell of the unreconstructed face", "note": "Bonds cut: 7 Pt–Pt. It had 1 of its 1 ligand already. Its own record lists a doubt.", "r²SCAN+rVV10": 5.24, "RPBE": 3.22, "rev-vdW-DF2": 4.93}], "agreement": {"margin": 0.03, "all methods": {"on_each_member's_sign": {"agree": 2, "disagree": 0}, "on_each_pair's_order": {"agree": 1, "disagree": 0}}, "RPBE against r²SCAN+rVV10": {"on_each_member's_sign": {"agree": 2, "disagree": 0}, "on_each_pair's_order": {"agree": 1, "disagree": 0}, "mean_difference": -1.93, "mean_absolute_difference_as_percent_of_the_mean_size": 35.9, "mean_absolute_difference_in_changes_between_members_as_percent_of_their_mean_size": 69.2}, "rev-vdW-DF2 against r²SCAN+rVV10": {"on_each_member's_sign": {"agree": 2, "disagree": 0}, "on_each_pair's_order": {"agree": 1, "disagree": 0}, "mean_difference": -0.32, "mean_absolute_difference_as_percent_of_the_mean_size": 6.0, "mean_absolute_difference_in_changes_between_members_as_percent_of_their_mean_size": 7.7}}}]}